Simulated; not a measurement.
{"formula": "Mg6RhZn", "space_group": "I4/mmm", "property": "plasma frequency and Fermi velocity", "method": {"name": "r²SCAN", "program": "The DFT code and BoltzTraP2 26.3.1", "known_error": "In our tests on 28 metals, its plasma frequencies missed the measured ones by 13% in the median and were mostly too high, most of all in the magnets Fe and FeSn, at 1.7 and 2.6 times the measured."}, "notes": ["BoltzTraP2 interpolated the bands from 338 irreducible k-points. The sums over the Fermi surface are at 300 K, without spin–orbit coupling. The plasma frequency is Drude's, unscreened. All electrons are taken to have one mean free path λ, which isn't calculated. Correlations that make electrons heavier are left out."], "values": {"plasma_frequency_eV": 5.98, "rms_fermi_velocity_1e5_m_per_s": 9.31, "resistivity_times_mean_free_path_1e-16_ohm_m2": 13.4, "lowest_plasma_frequency_eV": 4.59, "highest_plasma_frequency_eV": 6.57, "resistivity_times_mean_free_path_along_best_axis_1e-16_ohm_m2": 11.4, "resistivity_times_mean_free_path_along_worst_axis_1e-16_ohm_m2": 20.6}, "structure": {"cell": {"a": 4.539, "c": 14.603}, "sites": [["Mg", "4e", 0, 0, 0.2446], ["Mg", "8g", 0, 0.5, 0.1043], ["Rh", "2a", 0, 0, 0], ["Zn", "2b", 0, 0, 0.5]], "relaxed_in": "r²SCAN", "starting_structure": "a calculated one from the Alexandria database"}, "ground_state": {"method": "r²SCAN", "program": "dft", "energy_above_hull_meV_per_atom": 56, "magnetic_order": "none"}, "notes_on_the_results": {"notes": ["The plasma frequency is 6.57 eV in the ab plane and 4.59 along c, with a root mean square of 5.98. On their own k-mesh, these sums have 0.30 states per eV and atom at the Fermi level.", "The resistivity times λ is 11.4 × 10⁻¹⁶ Ω m² in the ab plane and 20.6 along c, with a harmonic mean of 13.4."]}, "run_times": {"this_property": ["r²SCAN single point with band energies, 2 runs (8 atoms, 288 k-points): 12 s (bands at 60 k-points) and 14 s (bands at 153 k-points) on 4 vCPUs (AMD EPYC).", "r²SCAN single point with band energies, 3 runs (8 atoms, 288 k-points): from 8 s (bands at 338 k-points) to 10 s (bands at 320 k-points) on 16 vCPUs (AMD EPYC), summing to 27 s.", "BoltzTraP2, band interpolation and Boltzmann transport, 3 runs (8 atoms, 5 bands): from 12 s (60 irreducible k-points) to 13 s (338 irreducible k-points) on 4 vCPUs (Intel Xeon), summing to 37 s.", "Together these used 11 vCPU-minutes."]}}